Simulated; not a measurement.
{"formula": "BaCaAlF7", "space_group": "P2/c", "property": "large polarons", "method": {"name": "r²SCAN, by Fröhlich's model and Feynman's solution of it, from the band masses, the Born charges and the vibrations at Γ", "program": "dft", "known_error": "In our tests on six simple semiconductors and halides, the electrons' coupling lay within 20% of the value that follows from measurements in five (listed by Devreese, arXiv:cond-mat/0004497) and was half of it in CuCl (whose measured phonon we took from memory), and holes, edges of d or f bands and compounds of Pb, Bi or Po weren't tested."}, "notes": ["Masses are in electron masses, at the polar phonons' energy from each band edge, and α is the Fröhlich coupling. The model leaves out short-range forces, which can trap a carrier whatever its α.", "The remaining notes are on the crystal's structure and ground state.", "The gap of a halide in r²SCAN is typically 25 to 35% too narrow, by our tests."], "caution": "Some of these results are doubtful; see the notes after them.", "structure": {"cell": {"a": 5.349, "b": 5.366, "c": 19.323, "beta": 103.73}, "sites": [["Ba", "4g", 0.1822, 0.2389, 0.4325], ["Ca", "2e", 0, 0.6784, 0.25], ["Ca", "2f", 0.5, 0.2051, 0.25], ["Al", "4g", 0.3183, 0.226, 0.6195], ["F", "4g", 0.0041, 0.282, 0.5606], ["F", "4g", 0.1581, 0.0304, 0.6756], ["F", "4g", 0.224, 0.3612, 0.3079], ["F", "4g", 0.2619, 0.4848, 0.674], ["F", "4g", 0.3398, 0.0464, 0.0658], ["F", "4g", 0.3838, 0.8604, 0.3188], ["F", "4g", 0.4639, 0.4076, 0.5641]], "relaxed_in": "r²SCAN", "starting_structure": "a measured one from the Crystallography Open Database"}, "values": {"electron_frohlich_coupling": 4.6, "electron_polaron_binding_meV": 213, "electron_polaron_mass_m_e": 1.7, "hole_frohlich_coupling": 32.4, "hole_polaron_binding_meV": null, "hole_polaron_mass_m_e": null, "mean_longitudinal_polar_phonon_meV": 43}, "ground_state": {"method": "r²SCAN", "program": "dft", "energy_above_hull_meV_per_atom": 0, "magnetic_order": "none"}, "notes_on_the_results": {"notes": ["ε∞ is 2.20 and ε₀ is 8.42, and 1/ε∞ − 1/ε₀, as a mean over directions, is 0.336. The longitudinal polar modes that screen most lie between 20 and 85 meV. One mean stands for them only roughly.", "Electrons, at Γ: the conductivity mass is 0.54, and α uses ⟨√m⟩² = 0.54. Summed over the polar modes, α is 4.60, and with a mean phonon of 43 meV the length √(ħ/2mω) is 12.8 Å. The polaron is bound by 213 meV, and its mass is 1.7.", "Holes, at Γ: the conductivity mass is 21, and α uses ⟨√m⟩² = 27, over 2 bands. Summed over the polar modes, α is 32.38, and with a mean phonon of 44 meV the length √(ħ/2mω) is 1.8 Å. The polaron is bound by 4990 meV, and its mass is 1000000. With the band's anisotropy, the coupling is taken to add to the polaron's mass as α = 39.94 would in a round band. The bands' mixing, which is left out, would make the polaron heavier. By direction and band, the masses run from about 11 to 420 or more, so one mass stands for them only roughly. The polaron's binding and mass count as no value, since so strongly coupled a carrier may well trap itself and hop, which a large polaron's model doesn't describe."]}, "run_times": {"this_property": ["r²SCAN DFPT Γ-point phonons, permittivity and Born charges with their ground state (40 atoms, 18 k-points, further k-points of its own for the field's response): 2.8 min on 16 vCPUs (AMD EPYC).", "r²SCAN single point with band energies (40 atoms, 18 k-points, bands at 105 k-points): 65 s on 16 vCPUs (AMD EPYC).", "Together these used 62 vCPU-minutes."]}}